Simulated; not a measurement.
{"formula": "ScHfIrGa", "space_group": "P4mm", "property": "electric field gradients and quadrupole couplings", "method": {"name": "r²SCAN", "program": "dft", "known_error": "These runs use's own PAW data, which differ from the ground state's."}, "notes": ["The gradients are for atoms at rest. Vzz is the tensor's principal value of largest size. A coupling is the size of eQVzz/h, for the isotope's tabulated quadrupole moment Q (Stone, IAEA, INDC(NDS)-0833, 2021).", "Spin–orbit coupling is left out, which can move the gradients at and beside Hf and Ir. In our tests it moved some heavy elements' by next to nothing, and Bi's in Bi₂Se₃ by over half."], "caution": "Some of these results are doubtful; see the notes after them.", "values": {"sites": {"Sc": {"Vzz_1e21_V_per_m2": -0.72, "asymmetry": 0.0, "isotope": "45Sc", "quadrupole_coupling_size_MHz": 3.84, "highest_NQR_line_MHz": 0.822}, "Hf": {"Vzz_1e21_V_per_m2": 4.13, "asymmetry": 0.0, "isotope": "177Hf", "quadrupole_coupling_size_MHz": 336, "highest_NQR_line_MHz": 72.0}, "Ir": {"Vzz_1e21_V_per_m2": -9.06, "asymmetry": 0.0, "Vzz_axis": "along c", "isotope": "191Ir", "quadrupole_coupling_size_MHz": 179, "highest_NQR_line_MHz": 89.3}, "Ga": {"Vzz_1e21_V_per_m2": 1.43, "asymmetry": 0.0, "isotope": "69Ga", "quadrupole_coupling_size_MHz": 5.93, "highest_NQR_line_MHz": 2.96}}}, "structure": {"cell": {"a": 3.331, "c": 6.412}, "sites": [["Sc", "1a", 0, 0, 0], ["Hf", "1a", 0, 0, 0.4828], ["Ir", "1b", 0.5, 0.5, 0.2531], ["Ga", "1b", 0.5, 0.5, 0.7421]], "relaxed_in": "r²SCAN", "starting_structure": "a calculated one from the Alexandria database"}, "ground_state": {"method": "r²SCAN", "program": "dft", "energy_above_hull_meV_per_atom": 101, "magnetic_order": "none"}, "notes_on_the_results": {"notes": ["By Löwdin's projections in the DFT code, Ir's d orbitals hold 8.03 electrons, and dxy + dx²−y² − (dxz + dyz)/2 − dz² is −0.02, with z along the axis of Vzz. These counts move charge from anions to cations, so they compare only between sites with like neighbours, and to about 0.03 electron. A positive imbalance makes Vzz more positive, but uneven p orbitals, which aren't counted, often outweigh it.", "The gradient at Ir is less sure than the known error says.", "At Sc, Hf and Ga, a coarser mesh of k-points may change the gradient by up to a quarter, or by 0.04 × 10²¹ V/m² where it is small."]}, "run_times": {"this_property": ["r²SCAN single point with electric field gradients (4 atoms, 13,824 k-points): 2.8 min on 4 vCPUs (Intel Xeon).", "r²SCAN single point with electric field gradients on a coarser k-mesh as a check (4 atoms, 5,202 k-points): 44 s on 4 vCPUs (Intel Xeon).", "r²SCAN single point (4 atoms, 2,800 k-points): 32 s on 4 vCPUs (AMD EPYC).", "Together these used 16 vCPU-minutes."]}}